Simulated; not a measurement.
{"formula": "Ra2CmOsO6", "space_group": "Fm-3m", "property": "Mössbauer parameters", "of": {"nucleus": "189Os"}, "method": {"name": "r²SCAN", "program": "dft", "known_error": "In our tests its isomer shifts missed 5 measured ones by 0.18 mm/s on average, of a range of 5.3."}, "notes": ["The parameters are for atoms at rest. They are calculated with harder PAW data than usual. Velocities are for the γ ray of 36.2 keV.", "The hyperfine field rests on the calculated magnetic order, leaves out its orbital and dipolar parts, which can be as large, and isn't given as a value. It has hardly been tested at this nucleus, and may be several times off.", "The isomer shift is against a source of ¹⁸⁹Ir, from the density at the nucleus by a straight line that is fitted to the measured shifts of 5 sites. So few sites, none of them in an alloy, make the known error itself unsure, and three of them are complex ions, which we calculated in salts of our own choice.", "The values leave out spin–orbit coupling.", "The remaining notes are on the crystal's structure and ground state.", "Nearly all the compounds of Cm and Ra from which the hull is built are copies of like elements' compounds, so a missing competing phase is likelier than usual.", "With spin–orbit coupling a gap in r²SCAN is usually too narrow, so it needn't be nearer the real one than the gap without.", "The magnetic orders were compared without spin–orbit coupling, which is strong on Os, and can change which is lowest.", "r²SCAN can choose the wrong magnetic order, or give one to a crystal that really has none."], "caution": "The crystal's structure or ground state is in some doubt; see the notes after the results.", "values": {"sites": {"Os": {"isomer_shift_mm_per_s": -0.02, "quadrupole_coupling_mm_per_s": 0, "contact_hyperfine_field_T": null}}}, "structure": {"cell": {"a": 8.564}, "sites": [["Ra", "8c", 0.25, 0.25, 0.25], ["Cm", "4a", 0, 0, 0], ["Os", "4b", 0.5, 0.5, 0.5], ["O", "24e", 0.2691, 0, 0]], "relaxed_in": "r²SCAN", "starting_structure": "a guess, made by putting other elements into another crystal's structure, with its cell estimated from like compounds, by learned potentials and a fit to DFT's volumes"}, "ground_state": {"method": "r²SCAN", "program": "dft", "energy_above_hull_meV_per_atom": 0, "magnetic_order": "ferrimagnetic"}, "notes_on_the_results": {"notes": ["At Os the calculation gives a contact hyperfine field of +114.7 T, counted as positive along the crystal's net spin moment.", "By Löwdin's projections, Os's d orbitals hold 5.72 electrons. These counts move charge from anions to cations, so they compare only between sites with like neighbours, and to about 0.03 electron.", "The remaining notes are on the crystal's structure and ground state.", "Without a U, the gap in r²SCAN of a compound with moments on an open d shell can be several times too narrow."]}, "run_times": {"this_property": ["r²SCAN single point with electric field gradients (10 atoms, 6×6×6 k-mesh, spin-polarised, 800 eV cutoff): 58 s on 4 vCPUs (Intel Xeon).", "r²SCAN single point (10 atoms, 6×6×6 k-mesh, spin-polarised): 38 s on 4 vCPUs (Intel Xeon).", "Together these used 6.4 vCPU-minutes."]}}